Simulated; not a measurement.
{"formula": "Ag3In(PO4)2", "space_group": "C2/m", "property": "surface energy and band edges", "of": {"face": "(1 1 2)", "termination": "Ag (out of Ag3In), with O at 1.30 Å, O at 2.08 Å, O at 2.30 Å, O at 2.42 Å, P at 2.61 Å, Ag2In (out of Ag3In) at 2.83 Å and P at 3.05 Å beneath it as cut"}, "method": {"name": "r²SCAN on a slab", "program": "dft"}, "notes": ["The cut isn't flat, but goes round some atoms.", "The slab is bare and stoichiometric. A learned potential (PET-OMat) chose its cut and starting positions, from which r²SCAN relaxed it, with its middle held.", "The remaining notes are on the crystal's structure and ground state.", "r²SCAN puts Cu's and Ag's filled d levels too high, so such a compound's gap is typically 0.8 to 1.5 eV too narrow, and can close."], "caution": "Some of these results are doubtful; see the notes after them.", "structure": {"cell": {"a": 8.731, "b": 5.52, "c": 7.36, "beta": 94.56}, "sites": [["Ag", "2a", 0, 0, 0], ["Ag", "4i", 0.338, 0, 0.83], ["In", "2c", 0, 0, 0.5], ["P", "4i", 0.3385, 0, 0.2926], ["O", "4i", 0.2383, 0, 0.4528], ["O", "4i", 0.2415, 0, 0.1089], ["O", "8j", 0.0545, 0.274, 0.7032]], "relaxed_in": "r²SCAN", "starting_structure": "a calculated one from the Materials Project", "slab": {"atoms": 84, "thickness_A": 16.9, "surface_cell": {"a": 5.16, "b": 12.12, "gamma": 88.9}}}, "values": {"surface_energy_J_per_m2": null, "ionisation_energy_eV": null, "electron_affinity_eV": null}, "ground_state": {"method": "r²SCAN", "program": "dft", "energy_above_hull_meV_per_atom": 5, "magnetic_order": "none"}, "notes_on_the_results": {"notes": ["More than 3.5 Å below the face, neighbouring atoms move 0.6 Å against each other as the slab relaxes, so it may no longer be a piece of this crystal. So its figures are unreliable, and none is given as a value.", "The cut breaks 9.6 Ag–O (2.20 to 2.51 Å) and 3.2 In–O (2.15 Å) bonds per nm², besides 28.8 Ag–O (2.73 to 2.99 Å) contacts, for the two new faces together."], "on_the_method": {"known_error": "None applies, since it gives no value."}}, "run_times": {"this_property": ["The learned potential PET-OMat, first guess at the structure, which DFT may not use (14 atoms): 13 s on 4 vCPUs (AMD EPYC).", "The learned potential PET-OMat, screening and relaxations of candidate slabs, 3 runs (at most 128 atoms): from 3.7 min (1 face) to 15 min (14 faces) on 16 vCPUs (Intel Xeon), summing to 23 min.", "r²SCAN single point, 16 runs: from 9 s (28 atoms, 36 k-points) to 3.5 min (70 atoms, 66 k-points, cell with vacuum) on 16 vCPUs (AMD EPYC), summing to 12 min.", "r²SCAN single point, 3 runs (14 atoms): from 11 s (72 k-points) to 14 s (84 k-points) on 4 vCPUs (AMD EPYC), summing to 37 s.", "r²SCAN relaxation in a fixed cell, 9 runs (cell with vacuum): from 27 s (42 atoms, 12 k-points, 6 steps) to 2.2 min (140 atoms, 4 k-points, 10 steps) on 16 vCPUs (AMD EPYC), summing to 11 min.", "r²SCAN single point with band energies, 4 runs (cell with vacuum): from 53 s (70 atoms, 12 k-points, bands at 29 k-points) to 2.9 min (140 atoms, 8 k-points, bands at 22 k-points) on 16 vCPUs (AMD EPYC), summing to 6.7 min.", "r²SCAN single point with band energies, 2 runs (14 atoms, 48 k-points, bands at 1 k-point): 8 to 9 s each on 4 vCPUs (AMD EPYC).", "HSE06 single point with band energies (14 atoms, 48 k-points, bands at 1 k-point): 12 s on 16 vCPUs (AMD EPYC).", "HSE06 single point, 2 runs (cell with vacuum): 65 s (42 atoms, 6 k-points) and 66 s (56 atoms, 3 k-points) on 16 vCPUs (AMD EPYC).", "Together these used 15 vCPU-hours.", "These runs were for 6 cuts of its faces together."]}}